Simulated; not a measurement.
{"formula": "La4NiSn3", "space_group": "Pmm2", "property": "Mössbauer parameters", "of": {"nucleus": "119Sn"}, "method": {"name": "r²SCAN", "program": "dft", "known_error": "In our tests its isomer shifts missed 27 measured ones by 0.12 mm/s on average, and its splittings were typically a quarter off, and too large for tin(II)."}, "notes": ["The parameters are for atoms at rest. Velocities are for the γ ray of 23.87 keV. The splitting has the sign of eQVzz, for the excited level's tabulated quadrupole moment Q of −132 mb (Stone, IAEA, INDC(NDS)-0833, 2021). A site's number counts its element's sites in the structure's order.", "The hyperfine field rests on the calculated magnetic order, leaves out its orbital and dipolar parts, and isn't given as a value. At Sb in Pd₂MnSb it was 15% too large (Phys. Rev. C 13, OSTI 7362589).", "The isomer shift is against CaSnO₃ or SnO₂, from the density at the nucleus by a straight line that is fitted to the measured shifts of 27 sites. How well it ranks similar crystals hasn't been tested.", "Spin–orbit coupling is left out, which can move the gradients at and beside Sn. In our tests it moved some heavy elements' by next to nothing, and Bi's in Bi₂Se₃ by over half.", "The gradients are those of the magnetic state, whose order, uneven filling of the orbitals or slight distortion can give a site a gradient or an asymmetry that the structure's symmetry forbids."], "caution": "The crystal's structure or ground state is in some doubt; see the notes after the results.", "structure": {"cell": {"a": 4.526, "b": 4.626, "c": 11.571}, "sites": [["La", "1a", 0, 0, 0], ["La", "1b", 0, 0.5, 0.4576], ["La", "1c", 0.5, 0, 0.6957], ["La", "1d", 0.5, 0.5, 0.2044], ["Ni", "1a", 0, 0, 0.2732], ["Sn", "1b", 0, 0.5, 0.7512], ["Sn", "1c", 0.5, 0, 0.4041], ["Sn", "1d", 0.5, 0.5, 0.9249]], "relaxed_in": "r²SCAN", "starting_structure": "a guess, made by putting other elements into a known structure and scaling its cell"}, "values": {"sites": {"Sn1": {"isomer_shift_mm_per_s": 1.99, "quadrupole_splitting_mm_per_s": 1.31, "Vzz_1e21_V_per_m2": -15.7, "asymmetry": 0.22, "Vzz_axis": "along b", "contact_hyperfine_field_T": null}, "Sn2": {"isomer_shift_mm_per_s": 1.83, "quadrupole_splitting_mm_per_s": 0.59, "Vzz_1e21_V_per_m2": -7.1, "asymmetry": 0.07, "Vzz_axis": "along b", "contact_hyperfine_field_T": null}, "Sn3": {"isomer_shift_mm_per_s": 1.94, "quadrupole_splitting_mm_per_s": 1.06, "Vzz_1e21_V_per_m2": -12.7, "asymmetry": 0.22, "Vzz_axis": "along b", "contact_hyperfine_field_T": null}}, "mean_isomer_shift_mm_per_s": 1.92}, "ground_state": {"method": "r²SCAN", "program": "dft", "energy_above_hull_meV_per_atom": 135, "magnetic_order": "ferrimagnetic", "kind_of_order_is_decided_in_this_method": false}, "notes_on_the_results": {"notes": ["At Sn1 the calculation gives a contact hyperfine field of −2.8 T, counted as positive along the crystal's net spin moment.", "At Sn2 the calculation gives a contact hyperfine field of −1.1 T, counted as positive along the crystal's net spin moment.", "At Sn3 the calculation gives a contact hyperfine field of +1.7 T, counted as positive along the crystal's net spin moment.", "By Löwdin's projections, Sn1's valence shell holds 1.38 s and 2.93 p electrons, of which the p orbital along the axis of Vzz holds 1.11 electrons, and the two across it 0.91 each on average; Sn2's valence shell holds 1.37 s and 3.21 p electrons, of which the p orbital along the axis of Vzz holds 1.08 electrons, and the two across it 1.07 each on average; Sn3's valence shell holds 1.36 s and 2.94 p electrons, of which the p orbital along the axis of Vzz holds 1.10 electrons, and the two across it 0.92 each on average. These counts move charge from anions to cations, so they compare only between sites with like neighbours, and to about 0.03 electron. In our tests such counts followed large changes of a gradient, but not always those of about 10%. In a few test crystals an s electron was worth about +3.6 mm/s of shift, and a p electron −0.4.", "The remaining notes are on the crystal's structure and ground state.", "The crystal's relaxation moved far from the starting structure.", "The magnetic order is undecided, since the lowest states are too close to rank with confidence. DFT often gives a metal weak moments that the real one lacks, so this one's may not be real."]}, "run_times": {"this_property": ["r²SCAN single point with electric field gradients, 2 runs (8 atoms, spin-polarised): 4.2 min (792 k-points) and 6.9 min (1,560 k-points) on 16 vCPUs (Intel Xeon).", "r²SCAN single point (8 atoms, 384 k-points, spin-polarised): 2.8 min on 16 vCPUs (Intel Xeon).", "Together these used 3.7 vCPU-hours."]}}